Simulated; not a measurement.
{"formula": "Cu2GaAlSe2S2", "space_group": "C2", "property": "point defect", "of": {"defect": "Mn on Cu's site", "site": ["Cu", "2a", 0, 0, 0]}, "method": {"name": "r²SCAN supercell at one k-point, searched from several starting structures in PBEsol, corrected for its size, and set against HSE06's band edges", "program": "VASP 6.6.1, with our DFT code for the band edges and the permittivity, and pydefect 0.10.1 for the correction", "known_error": "Twenty-nine levels of Ti to Cu, nearly all in tetrahedral semiconductors, were 0.2 eV from measured ones on average, but both in gaps of over 3.5 eV were 0.8 too high; formation energies were 0.5 eV off for Schottky and Frenkel pairs, nearly all in halides, and a like calculation of neutral oxygen vacancies was 0.8 eV off."}, "notes": ["Where Mn has a partly filled d or f shell, its levels are less sure, since r²SCAN misplaces such a shell.", "The remaining notes are on the crystal's structure and ground state.", "r²SCAN puts Cu's and Ag's filled d levels too high, so such a compound's gap is typically 0.6 to 1.1 eV too narrow, and can close."], "caution": "Some of these results are doubtful; see the notes after them.", "values": {"host_band_gap_eV": 2.17, "stable_charges": [1, 0], "transition_levels": [{"charges": "+1/0", "above_valence_band_eV": 2.13, "below_conduction_band_eV": 0.04}], "formation_energy_with_fermi_level_at_valence_band_top_eV": {"+1": -0.6, "0": 1.53, "-1": 4.36, "-2": 6.5}, "formation_energy_with_fermi_level_in_mid_gap_eV": 0.49, "growth_for_these_energies": {"favours_the_defect": "most", "chemical_potentials_from_elements_at_0_K_eV": {"Mn": -0.97, "Cu": 0.0}, "in_equilibrium_with": ["the phases into which the crystal would decompose, in its place", "solid CuGaSe₂ from the Materials Project", "solid GaSe from the Materials Project", "solid MnSe from the Materials Project"]}, "unpaired_electrons": {"+1": 5, "0": 4}}, "structure": {"cell": {"a": 7.705, "b": 10.788, "c": 5.462, "beta": 135.1}, "sites": [["Cu", "2a", 0, 0, 0], ["Cu", "2b", 0, 0.2795, 0.5], ["Ga", "2a", 0, 0.5131, 0], ["Al", "2b", 0, 0.7711, 0.5], ["Se", "4c", 0.2442, 0.1417, 0.9971], ["S", "4c", 0.249, 0.8897, 0.5072]], "relaxed_in": "r²SCAN", "starting_structure": "a calculated one from the Materials Project"}, "ground_state": {"method": "r²SCAN", "program": "our DFT code", "energy_above_hull_meV_per_atom": 30, "magnetic_order": "none"}, "notes_on_the_results": {"notes": ["Charges from +4 to −4 were calculated, in a supercell of 48 atoms whose images lie 10.2 Å apart. There, at one mean-value k-point, away from Γ, VASP relaxed 56 defect structures with PBEsol, and then, with r²SCAN, the best at each charge that the defect held. A relaxation stops, often at its first step in the second functional, once it is predicted to gain under 4 meV more in the first or 8 meV in the second, and that gain is counted. One that runs out of steps may have up to 50 meV left. The size correction (after Kumagai and Oba) uses a static permittivity of 9.2 to 9.9 by axis. Of two sites it is on the one that is lowest at a charge of +4, by 0.02 eV in PBEsol. Its other charges were started only there, and on another site its levels may differ.", "Aligned by the mean electrostatic potential, HSE06's valence-band top lies 0.70 eV below r²SCAN's, and its conduction-band bottom 0.13 eV above r²SCAN's, whose gap is 1.34 eV with the supercell's settings. Unless it is said below, a deep level stays put while those edges move, so its depth changes by that edge's shift.", "No negative state was found to be stable in the gap (though the crossing (0/−2) lies only 0.31 eV inside the conduction band).", "At a charge of +1, with five unpaired electrons and 95% of the atoms' spin on one Mn, it has 2 S at 2.40 Å and 2 Se at 2.52 Å, where Cu had 2 S at 2.29 Å and 2 Se at 2.43 Å. At a charge of 0, with four unpaired electrons and 93% of the atoms' spin on one Mn, it has 2 S at 2.37 Å and 2 Se at 2.48 Å, where Cu had 2 S at 2.29 Å and 2 Se at 2.43 Å.", "These energies put the crystal 30 meV per atom above its competing phases of other formulas, which is within the functional's error, so it is taken as level with them, which narrows the chemical potentials' range or fixes them.", "Elemental Mn is taken as antiferromagnetic, body-centred cubic δ-Mn. That came out below α-Mn, the real form at room temperature, in the collinear magnetic orders that we calculated. With the Fermi level less than 0.60 eV above the valence-band top its energy is below zero, so it would form until it had pushed the Fermi level back.", "At a charge of −1, where it isn't stable, the last carriers may be the band's own, which only so small a cell holds near the defect. Only the nearest neighbours are listed, so longer bonds may be left out.", "At one or more charges, the potentials at the distant atoms, on which the correction for the supercell's size is aligned, disagree among themselves. So that correction is unusually uncertain there, and the values that it's likeliest to spoil aren't given."]}, "run_times": {"this_property": ["Our DFT code, r²SCAN single point (8 atoms, 75 k-points): 11 s on 4 vCPUs (Intel Xeon 6975P-C).", "Our DFT code, HSE06 single point with band energies (8 atoms, 112 k-points, bands at 3 k-points): 2.0 min on 16 vCPUs (AMD EPYC).", "Our DFT code, r²SCAN single point with band energies (8 atoms, 128 k-points, bands at 4 k-points): 14 s on 4 vCPUs (AMD EPYC).", "Our DFT code, r²SCAN DFPT Γ-point phonons, permittivity and Born charges with their ground state (8 atoms, 128 k-points, further k-points of its own for the field's response): 93 s on 16 vCPUs (AMD EPYC).", "pydefect, finite-size charge corrections, 57 runs: 1 to 4 s each on 4 vCPUs, summing to 2.3 min.", "Its runs, timed or not, include those on the perfect crystal, and any on an element, but not those behind its hull of competing phases."]}}